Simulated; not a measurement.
{"formula": "VFeAlC", "space_group": "P-3m1", "property": "altermagnetism and spin splitting", "method": {"name": "r²SCAN", "program": "dft", "known_error": "Its classing of a given order agreed with a second analysis for all 137 antiferromagnets in our tests, so it is as sure as the calculated order and structure."}, "notes": ["These values belong to the calculated collinear order, which may well not be the real one, and another order would have others.", "The remaining notes are on the crystal's structure and ground state.", "r²SCAN puts the magnetic metals Cr, Fe and Co too low in energy beside many of their compounds, so one that has been made can seem unstable, most of all where that element is among its competing phases.", "r²SCAN can give a metal moments that are too large, or that the real one lacks, and can choose the wrong order."], "caution": "The crystal's structure or ground state is in some doubt; see the notes after the results.", "values": {"is_altermagnet": false, "largest_spin_moment_within_a_sphere_μB": 1.69}, "structure": {"cell": {"a": 2.849, "c": 12.759}, "sites": [["V", "2d", "1/3", "2/3", 0.0895], ["Fe", "2d", "1/3", "2/3", 0.4187], ["Al", "2d", "1/3", "2/3", 0.7421], ["C", "1a", 0, 0, 0], ["C", "1b", 0, 0, 0.5]], "relaxed_in": "r²SCAN", "starting_structure": "a guess, made by putting other elements into a known structure and scaling its cell"}, "ground_state": {"method": "r²SCAN", "program": "dft", "energy_above_hull_meV_per_atom": 166, "magnetic_order": "antiferromagnetic", "kind_of_order_is_decided_in_this_method": false}, "notes_on_the_results": {"notes": ["In the calculated order, spins are parallel out to 10.27 Å, and opposed in all of the Fe–Fe pairs at 10.81 Å and in none at 10.98 Å. The real crystal's pattern can be another.", "It isn't an altermagnet, since a translation takes one spin's atoms to the other's, which makes the two spins' bands the same at every k-point. None of the orders that were searched is one.", "The remaining notes are on the crystal's structure and ground state.", "The magnetic order is undecided, since the lowest states are too close to rank with confidence."]}}